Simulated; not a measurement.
{"step": "CH3CH2OH* → CH2CH2OH* + H*", "covered_by": "tmm*, 3 in the cell, or 2.9 a nm²", "abbreviations": {"tmm": "trimethylenemethane, C4H6"}, "face": "Ru(0001)", "about": "Part of a network of reactions for the thermal atomic layer deposition of Ru on itself. The slab was cut from the crystal at rev-vdW-DF2's lattice (a = 2.711, c = 4.276 Å), and is 6.4 Å thick, with its lowest 50% of atoms held. In rev-vdW-DF2's tests of this slab with Cl, CO and an adatom, a finer k-mesh than the energies' moved an energy of adsorption by up to 0.01 eV (0.5%), a wider cell (where the site was the same) by 0.01 eV (0.6%), and more held layers by 0.07 eV (3.3%), where the percentages are of those energies' mean size.", "method": "Plane-wave PAW DFT in our DFT code. rev-vdW-DF2 made the structures and vibrations, from starts that learned potentials proposed, and r²SCAN+rVV10, optB88-vdW and RPBE are single points on those structures. optB88-vdW is close kin to rev-vdW-DF2, so their agreement shows little. RPBE has no dispersion, so it binds large fragments too weakly, to the slab and to each other. A star marks what is adsorbed. Energies are electronic, with no zero-point energy unless they say so. PET-MAD ran with D3 dispersion. The slab is Ru64, with its lowest 32 atoms held, in a cell of 1.02 nm² by 22.5 Å, with a dipole correction. Its k-mesh is 2×2 shifted for structures and 3×3 shifted for energies, which are extrapolated from a Gaussian smearing of 0.2 eV. Each energy had a search for lower electronic states. rev-vdW-DF2's also tested for a magnet, and the other methods have spin only where it found one. In a bond or a structure the slab's atoms are marked (s) and the layer's (l), and z is from the slab's highest atom under the layer alone. Atoms count as bonded within 1.22 times the sum of their covalent radii plus 0.1 Å, and hollows of different stacking aren't told apart. Wavenumbers are with the slab held still, so by the reduced mass the stretch of a bond to one of its atoms is too low, by up to about half where that atom is much the lighter. The layer is held still too, so the stretch of a heavy atom's bond to one of its light atoms can be several times too low. The layer's copies are spectators, and whatever the equation names is added to them. Every structure has that same count, which stay whole on the slab but are arranged anew, and its energy is taken against the layer alone, as its own search arranged it, which needn't be the lowest way. What is added can squeeze the spectators into the rest of a small cell, which can cost more than on a wide face at this coverage. Only a metal atom that is added, bare or in a complex, may bond to spectators, and not if one of its ligands is their like. Any other bond to one counts as another species, and so as another step. Whether such a layer would form, or last at a process's temperature, isn't tested here. Each reactant and product is at its lowest found, in a cell of its own with the whole layer.", "the_layer_alone_in_rev-vdW-DF2": {"copies_by_their_bonds": {"C to 1 Ru (×3)": 2, "C to 1 Ru (×4)": 1}}, "search": "The learned potential PET-MAD began 18 scans and 40 guesses with the bonds half made, tried tops in 112 further arrangements of the spectators, and refined the lowest. DFT tried 3 of its lowest paths, and a lower one may exist. Moves between sites, of the spectators too, are taken to be faster than the step.", "known_errors": ["Against 15 barriers of small molecules on Ru, Rh, Ir and NiAl, derived from measurements (three are those of functionals that match molecular beams, one of them RPBE), the mean absolute error was 0.41 eV (46% of the mean size) in rev-vdW-DF2, 0.50 (55%) in r²SCAN+rVV10, 0.35 (39%) in optB88-vdW and 0.16 (18%) in RPBE. On average rev-vdW-DF2 put the 7 from the gas 0.56 eV (77%) too low, the 5 splittings on the surface 0.29 eV (31%) too low and the 3 recombinations 0.28 eV (22%) too high. In rev-vdW-DF2, 29 differences between them of over 0.2 eV (0.87 on average) were 58% off, and 86% had the right sign. So rev-vdW-DF2 missed our pass mark (0.2 eV and 25%, with differences under 50% off and 85% right in sign). RPBE met it. Trends between faces are barely tested. No measured case had a halogen, a precursor or a large ligand, or was on Mo or a silicide.", "That check is of clean faces. Among spectators only two values were checked, water's binding among O on Ru and CO's barrier to burning among O on Rh (with 0.44 of a layer, against the measured 0.5), and the mean absolute error was 0.18 eV (20% of the mean size) in rev-vdW-DF2, 0.33 (37%) in r²SCAN+rVV10, 0.18 (21%) in optB88-vdW and 0.27 (30%) in RPBE. These are too few for a pass.", "A lower arrangement may exist. A fragment that is no step's reactant has seldom had such a start.", "Of 161 random states and tops on covered faces, a search twice as long from another seed found one lower by over 0.1 eV for 29 (18%), by 1.12 eV at most, and only a higher one for 25. It found one for 1 of the 2 that had none.", "In 14 random cases with no spin in the narrower cells, VASP's r²SCAN+rVV10 gave the saddles' heights over their two ends within 0.008 eV of this program's on average (1.0% of their mean size), and 0.04 eV at worst."], "outcome": "The top is a saddle that was converged on DFT's forces, with a negative curvature along its mode. DFT relaxations from its two sides gave the structures before and after it. Those could stop at 0.05 eV/Å, so either may be a shelf and no true minimum.", "top_above_the_reactants_eV": {"covered": {"rev-vdW-DF2": 1.32, "r²SCAN+rVV10": 1.08, "optB88-vdW": 1.55, "RPBE": 2.77, "range": "1.69 eV, 101% of their mean size (0.47 eV without RPBE)"}, "clean": {"rev-vdW-DF2": 0.59, "r²SCAN+rVV10": 0.56, "optB88-vdW": 0.7, "RPBE": 0.87}}, "top_above_the_free_molecule_eV": {"covered": {"rev-vdW-DF2": 1.0, "r²SCAN+rVV10": 0.71, "optB88-vdW": 1.14, "RPBE": 2.86, "range": "2.15 eV, 151% of their mean size (0.43 eV without RPBE)", "signs": "agree"}, "clean": {"rev-vdW-DF2": -0.24, "r²SCAN+rVV10": -0.45, "optB88-vdW": -0.17, "RPBE": 0.84}}, "top_above_the_products_eV": {"covered": {"rev-vdW-DF2": 0.9, "r²SCAN+rVV10": 0.96, "optB88-vdW": 0.87, "RPBE": 0.8, "range": "0.16 eV, 18% of their mean size (0.09 eV without RPBE)"}, "clean": {"rev-vdW-DF2": 0.85, "r²SCAN+rVV10": 0.95, "optB88-vdW": 0.81, "RPBE": 0.74}}, "reaction_energy_eV": {"covered": {"rev-vdW-DF2": 0.42, "r²SCAN+rVV10": 0.12, "optB88-vdW": 0.68, "RPBE": 1.98, "range": "1.86 eV, 232% of their mean size (0.56 eV without RPBE)", "signs": "agree"}, "clean": {"rev-vdW-DF2": -0.26, "r²SCAN+rVV10": -0.38, "optB88-vdW": -0.11, "RPBE": 0.13}}, "rise_of_the_top_from_the_clean_face_eV": {"rev-vdW-DF2": 1.25, "r²SCAN+rVV10": 1.16, "optB88-vdW": 1.31, "RPBE": 2.02, "range": "0.86 eV, 60% of their mean size (0.15 eV without RPBE)", "signs": "agree"}, "rates": {"about": "By transition-state theory, at kT/h over the highest in free energy of the top and the two sides, with no tunnelling, diffusion or count of equivalent paths. Where two fragments meet, a constant is per site, and is to be multiplied by both coverages. The adsorbate's atoms vibrate harmonically on a rigid slab, with imaginary modes and those under 50 cm⁻¹ raised to that, which understates the entropy of what is loosely bound. They leave out the layer's own vibrations and the entropy of its arrangements.", "°C": [200, 300, 400], "forward": {"rev-vdW-DF2_zero_point_change_to_the_top_eV": -0.13, "rev-vdW-DF2_prefactor_over_the_top_at_300_°C_per_s": "1.7e+10", "log10_rate_constant_per_s": {"rev-vdW-DF2": [-2.4, -0.2, 1.4], "r²SCAN+rVV10": [0.2, 1.9, 3.1], "optB88-vdW": [-4.9, -2.3, -0.4], "RPBE": [-17.9, -13.0, -9.5], "range": [18.1, 14.9, 12.6], "range_without_RPBE": [5.1, 4.2, 3.5]}}, "backward": {"rev-vdW-DF2_zero_point_change_to_the_top_eV": 0.01, "rev-vdW-DF2_prefactor_over_the_top_at_300_°C_per_s": "1.4e+13", "log10_rate_constant_per_s": {"rev-vdW-DF2": [3.4, 5.2, 6.4], "r²SCAN+rVV10": [2.8, 4.7, 6.0], "optB88-vdW": [3.7, 5.4, 6.6], "RPBE": [4.5, 6.1, 7.2], "range": [1.7, 1.4, 1.2], "range_without_RPBE": [0.9, 0.7, 0.6]}}, "from_the_gas": {"about": "Of an ideal gas that is trapped at every collision, and then either leaves or takes this step, on 15 sites a nm². It assumes a free way to where the path begins, which may be a ready hole in the layer, so the real chance may be orders of magnitude lower.", "collisions_per_site_and_s_at_10_Pa": [12000.0, 11000.0, 10000.0], "log10_chance_per_collision_if_the_way_in_is_free": {"rev-vdW-DF2": [-15.0, -13.2, -11.9], "r²SCAN+rVV10": [-11.9, -10.6, -9.7], "optB88-vdW": [-16.5, -14.4, -13.0], "RPBE": [-34.8, -29.6, -25.8], "range": [22.9, 19.0, 16.1], "range_without_RPBE": [4.6, 3.8, 3.3]}}}, "in_rev-vdW-DF2": {"apart": {"CH3CH2OH*": "it lies clear of the slab", "CH2CH2OH*": "C to 2 Ru; H to 1 Ru; O to 1 Ru", "H*": "H to 3 Ru"}, "along_the_path": {"before": {"eV_against_the_top_on_the_structures_mesh": -0.91, "parting_C1–H4_Å": 1.1, "bonded": "O to 1 Ru"}, "top": {"eV_against_the_top_on_the_structures_mesh": 0.0, "parting_C1–H4_Å": 1.53, "bonded": "C to 1 Ru; H to 1 Ru; O to 1 Ru"}, "after": {"eV_against_the_top_on_the_structures_mesh": -0.56, "parting_C1–H4_Å": 2.44, "bonded": "C to 1 Ru; H to 3 Ru; O to 1 Ru"}}, "at_the_top": {"bonds_to_the_slab_Å": {"C1–Ru(s)": [2.33], "H4–Ru(s)": [1.71], "O8–Ru(s)": [2.22]}, "own_bonds_Å": {"C1–H2": 1.1, "C1–H3": 1.09, "C1–C5": 1.5, "C5–H6": 1.1, "C5–H7": 1.11, "C5–O8": 1.45, "O8–H9": 0.98}, "bader_charge_e": -0.18, "bader_charges_e": {"C1": -0.15, "H2": -0.0, "H3": 0.03, "H4": -0.03, "C5": 0.45, "H6": 0.0, "H7": 0.01, "O8": -1.06, "H9": 0.57}, "work_function_eV": {"the_layer_alone": 4.04, "with_it": 3.65}, "wavenumbers_cm-1": "948i 122 166 193 219 265 325 418 492 582 647 885 942 1033 1054 1154 1181 1241 1364 1400 1419 1686 2879 2920 2943 3062 3554", "to_the_nearest_spectators_Å": ["H3–H(l) 1.70", "H9–H(l) 1.79", "O8–H(l) 2.36"], "structure_Å": "C1 0.00 0.00 2.34; H2 -0.54 0.73 2.96; H3 1.06 0.25 2.35; H4 -1.04 0.31 1.27; C5 -0.16 -1.41 2.83; H6 0.74 -1.99 2.57; H7 -0.34 -1.46 3.92; O8 -1.31 -2.01 2.18; H9 -1.38 -2.95 2.43; Ru(s) 0.12 0.19 0.02; Ru(s) -1.22 -2.14 -0.04; H(l) 1.41 1.89 2.65; H(l) -0.02 -4.08 2.71; H(l) -3.63 -1.71 2.46"}}, "notes": ["CH3CH2OH* is bound differently on the clean face (O to 1 Ru), so the two faces' values are of unlike states."], "run_times": ["a search for a fragment's layers with the learned potential PET-MAD (124 atoms): 1,843 s on 16 vCPUs (AMD EPYC).", "anneals by molecular dynamics, and relaxations with a learned potential, and not DFT (94 atoms): 102 s on one shared H100.", "relaxations with a learned potential, and not DFT (94 atoms): 1 s on one shared H100.", "rev-vdW-DF2 relaxation of a slab in our DFT code, 4 runs (94 atoms): 94 to 155 s each on 16 vCPUs (AMD EPYC).", "rev-vdW-DF2 single point on a slab in our DFT code, with a search for lower electronic states, 4 runs (94 to 103 atoms): 39 to 356 s each on 16 vCPUs (AMD EPYC, Intel Xeon).", "a search for a fragment's poses with the learned potential PET-MAD (73 atoms): 153 s on 16 vCPUs (AMD EPYC).", "a search for a step's saddles with the learned potential PET-MAD, 2 runs (73 to 103 atoms): 321 to 2,106 s each on 16 vCPUs (AMD EPYC).", "a search for a fragment's poses among spectators with the learned potential PET-MAD (103 atoms): 475 s on 16 vCPUs (AMD EPYC).", "rev-vdW-DF2 search for a saddle and its ends in our DFT code, with the learned potential PET-MAD choosing the steps (103 atoms): 848 s on 16 vCPUs (AMD EPYC).", "r²SCAN+rVV10 single point on a slab in our DFT code, with a search for lower electronic states, 2 runs (94 to 103 atoms): 172 to 462 s each on 16 vCPUs (AMD EPYC, Intel Xeon).", "optB88-vdW single point on a slab in our DFT code, with a search for lower electronic states, 2 runs (94 to 103 atoms): 66 to 119 s each on 16 vCPUs (Intel Xeon).", "RPBE single point on a slab in our DFT code, with a search for lower electronic states, 2 runs (94 to 103 atoms): 52 to 131 s each on 16 vCPUs (Intel Xeon).", "rev-vdW-DF2 force constants of an adsorbate by finite differences in our DFT code, 2 runs (103 atoms): 374 to 486 s each on 16 vCPUs (AMD EPYC, Intel Xeon)."]}